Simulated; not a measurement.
{"formula": "Sr4MnTaO8", "space_group": "Cmmm", "property": "electronic permittivity and Born charges", "method": {"name": "HSE06 perturbation theory, with the ions held, on the structure from r²SCAN+U (U = 1.7 eV on Mn), in its magnetic order and averaged over that order's domains", "program": "dft", "known_error": "In our tests of HSE06 on 15 magnetic insulators, beside four in which it gave no value or didn't finish, the electronic permittivity was typically 6% from the measured one, and no crystal's mean error was much over 10%, except in two compounds of Eu, whose values were 20 and 51% too high."}, "notes": ["The indices and the reflectance, at normal incidence, hold well below the gap and above the vibrations, and the polarisability is by Clausius and Mossotti's relation. A single permittivity is a mean over directions, and the single index and the reflectance follow from the mean electronic permittivity. The principal indices are listed lowest first, and the birefringence is their spread.", "Tensors have x along a and y in the plane of a and b, and a Born tensor is that of the atom at its site's listed position, with a row for each direction of the field. An element's sites are numbered in the structure's order.", "The values leave out spin–orbit coupling.", "The remaining notes are on the crystal's structure and ground state.", "In our tests on oxides, the gap in r²SCAN with a U missed measured ones by 0.5 eV on average, and was about as often too wide as too narrow.", "r²SCAN+U can choose the wrong magnetic order, or give one to a crystal that really has none."], "caution": "Some of these results are doubtful; see the notes after them.", "structure": {"cell": {"a": 5.663, "b": 12.419, "c": 5.65}, "sites": [["Sr", "4i", 0, 0.3537, 0], ["Sr", "4j", 0, 0.1425, 0.5], ["Mn", "2a", 0, 0, 0], ["Ta", "2c", 0.5, 0, 0.5], ["O", "4i", 0, 0.1566, 0], ["O", "4j", 0, 0.3376, 0.5], ["O", "8o", 0.2557, 0, 0.2554]], "relaxed_in": "r²SCAN+U (U = 1.7 eV on Mn)", "starting_structure": "a guess, made by putting other elements into another crystal's structure, and relaxing or resizing it with learned potentials"}, "values": {"electronic_permittivity": 3.91, "refractive_index": 1.98, "principal_refractive_indices": [1.959, 1.963, 2.013], "birefringence": 0.054, "reflectance_below_the_gap": 0.108, "electronic_polarisability_Å3_per_formula_unit": 23.4, "electronic_permittivity_tensor": [[3.85, 0, 0], [0, 4.05, 0], [0, 0, 3.84]], "born_charges_e": [{"site": "Sr1", "mean": 2.5, "tensor": [[2.26, 0, 0], [0, 2.76, 0], [0, 0, 2.48]]}, {"site": "Sr2", "mean": 2.48, "tensor": [[2.49, 0, 0], [0, 2.69, 0], [0, 0, 2.27]]}, {"site": "Mn", "mean": 3.57, "tensor": [[3.54, 0, 0], [0, 3.6, 0], [0, 0, 3.55]]}, {"site": "Ta", "mean": 6.41, "tensor": [[6.73, 0, 0], [0, 5.85, 0], [0, 0, 6.66]]}, {"site": "O1", "mean": -2.39, "tensor": [[-1.88, 0, 0], [0, -3.44, 0], [0, 0, -1.86]]}, {"site": "O2", "mean": -2.48, "tensor": [[-1.81, 0, 0], [0, -3.8, 0], [0, 0, -1.84]]}, {"site": "O3", "mean": -2.55, "tensor": [[-3.1, 0, -1.16], [0, -1.47, 0], [-1.16, 0, -3.08]]}]}, "ground_state": {"method": "r²SCAN+U", "program": "dft", "energy_above_hull_meV_per_atom": 0, "magnetic_order": "antiferromagnetic"}, "notes_on_the_results": {"notes": ["Where the gap without exact exchange is narrow or closed, as it is here, HSE06's electronic permittivity can be far off.", "The structure's stability wasn't tested in HSE06. In r²SCAN+U a vibration at Γ is imaginary, at 41i cm⁻¹."]}, "run_times": {"this_property": ["HSE06 single point (28 atoms, 18 k-points, spin-polarised): 4.9 min on 16 vCPUs (AMD EPYC).", "HSE06 DFPT permittivity and Born charges with their ground state (28 atoms, 18 k-points, further k-points of its own for the field's response, spin-polarised): 8.0 min on 32 vCPUs (AMD EPYC).", "Together these used 5.6 vCPU-hours."]}}